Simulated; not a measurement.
{"formula": "In7AlAs8", "space_group": "F-43m", "property": "quasiparticle band gap", "method": {"name": "G₀W₀ from r²SCAN, without phonons or spin–orbit coupling, but for the values that name the coupling", "program": "dft", "known_error": "In our tests on 16 semiconductors with heavy atoms, none an oxide, G₀W₀ from r²SCAN missed the measured band gap by 0.2 eV on average without spin–orbit coupling, and by 0.13 with it."}, "notes": ["Whether the gap is direct is left open, since the calculated cell is nearly 8 copies of a smaller one, whose bands it folds together.", "For the gap with spin–orbit coupling, each band edge is moved as the coupling moves it in r²SCAN.", "The DFT code gives the quasiparticle levels, and our own scripts extrapolate them in plane waves and k-points and interpolate them onto a denser mesh of k-points."], "structure": {"cell": {"a": 12.055}, "sites": [["In", "4a", 0, 0, 0], ["In", "24g", 0.0007, 0.25, 0.25], ["Al", "4b", 0.5, 0.5, 0.5], ["As", "16e", 0.3804, 0.3804, 0.3804], ["As", "16e", 0.875, 0.875, 0.875]], "relaxed_in": "r²SCAN+rVV10", "starting_structure": "an ordered model of a disordered alloy, made by putting other elements into a structure from the Materials Project or the Crystallography Open Database and relaxing it with the learned potential PET-OMat"}, "values": {"band_gap_eV": 0.69, "gap_type": null, "least_direct_gap_eV": null, "numerical_error_eV": 0.06, "quasiparticle_weight_at_valence_top": 0.74, "quasiparticle_weight_at_conduction_bottom": 0.76, "gap_between_the_same_states_in_r²SCAN_eV": 0.43, "gap_between_the_same_states_with_bare_exchange_eV": 4.9, "band_gap_with_spin_orbit_eV": 0.59}, "ground_state": {"method": "r²SCAN+rVV10", "program": "dft", "energy_above_hull_meV_per_atom": 8, "band_gap_eV": 0.41, "magnetic_order": "none"}, "notes_on_the_results": {"notes": ["G₀W₀ starts from r²SCAN without rVV10, whose gap on this structure is 0.43 eV.", "On 64 k-points, with the screening and the empty bands cut off at 100 eV, G₀W₀'s gap is an unconverged 0.72 eV. Extrapolating the mesh, from 27 and 64 points, changes that by +0.03 eV. Extrapolating the basis, by runs with harder PAW files and cutoffs of up to 260 eV on a coarser mesh, and by a remainder that is fitted to higher cutoffs in small cells, changes it by −0.05 eV. The numerical error is about ±0.06 eV, mostly from the basis."]}, "run_times": {"this_property": ["G₀W₀@r²SCAN quasiparticle energies with their ground state, 3 runs (16 atoms): from 20 s (16 k-points, 1,101 bands, 100 eV screening cutoff) to 68 s (1 k-point, 4,308 bands, 260 eV screening cutoff) on 16 vCPUs (AMD EPYC), summing to 2.4 min.", "G₀W₀@r²SCAN quasiparticle energies with their ground state, 3 runs (16 atoms, 1 k-point): from 12 s (1,101 bands, 100 eV screening cutoff) to 49 s (2,247 bands, 165 eV screening cutoff) on 4 vCPUs (AMD EPYC), summing to 84 s.", "G₀W₀@r²SCAN quasiparticle energies with their ground state (16 atoms, 4×4×4 k-mesh, 1,101 bands, 100 eV screening cutoff): 2.2 min on 60 vCPUs (Intel Xeon).", "r²SCAN+rVV10 single point with band energies, 2 runs (16 atoms, 4×4×4 k-mesh): 17 s (bands at 4 k-points) and 17 s (bands at 3 k-points) on 4 vCPUs.", "r²SCAN single point, 2 runs (16 atoms): 6 s (3×3×3 k-mesh) and 12 s (5×5×5 k-mesh) on 4 vCPUs (AMD EPYC).", "r²SCAN single point with band energies (16 atoms, 4×4×4 k-mesh, bands at 32 k-points): 15 s on 16 vCPUs (AMD EPYC).", "r²SCAN single point with band energies (16 atoms, 4×4×4 k-mesh, bands at 2 k-points): 10 s on 4 vCPUs (AMD EPYC).", "r²SCAN+SOC single point with band energies (16 atoms, 4×4×4 k-mesh, with a search for the band edges over many further k-points): 23 s on 16 vCPUs (AMD EPYC).", "Together these used 3.2 vCPU-hours."]}}